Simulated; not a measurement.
{"formula": "CsTeSe3", "space_group": "P2_1/c", "property": "point defect", "of": {"defect": "Sb on Se's site", "site": ["Se", "4e", 0.4528, 0.1982, 0.5798]}, "method": {"name": "r²SCAN+rVV10 supercell at one k-point, searched from several starting structures in PBEsol, corrected for its size, and set against HSE06's band edges", "program": "VASP 6.6.1, with our DFT code for the band edges and the permittivity, and pydefect 0.10.1 for the correction", "known_error": "Twenty-four acceptors' levels were 0.26 eV from measured ones on average, and mostly too deep; formation energies were 0.5 eV off for Schottky and Frenkel pairs, nearly all in halides, and a like calculation of neutral oxygen vacancies was 0.8 eV off."}, "notes": ["The remaining notes are on the crystal's structure and ground state.", "Without spin–orbit coupling, a narrow gap in r²SCAN+rVV10 of a compound of Sb, Te, Hg or Tl can be too wide as well as too narrow."], "values": {"host_band_gap_eV": 1.3, "stable_charges": [1, 0, -1], "transition_levels": [{"charges": "+1/0", "above_valence_band_eV": 0.05, "below_conduction_band_eV": 1.26}, {"charges": "0/-1", "above_valence_band_eV": 0.26, "below_conduction_band_eV": 1.04}], "formation_energy_with_fermi_level_at_valence_band_top_eV": {"+1": 1.23, "0": 1.27, "-1": 1.53}, "formation_energy_with_fermi_level_in_mid_gap_eV": 0.88, "growth_for_these_energies": {"favours_the_defect": "most", "chemical_potentials_from_elements_at_0_K_eV": {"Sb": -0.67, "Se": -0.11}, "in_equilibrium_with": ["elemental Te", "solid Cs₃SbSe₄ from the Materials Project", "solid CsSb₂Se₄ from the Materials Project"]}, "unpaired_electrons": {"+1": 0, "0": 1, "-1": 0}, "capture_of_a_carrier": {"charge_before": 0, "captures": "electron", "zero_phonon_line_eV": 1.05, "relaxation_energy_eV": 0.3, "mean_phonon_energy_meV": 13, "huang_rhys_factor": 22.4, "classical_barrier_to_nonradiative_capture_eV": 0.47, "emission_peak_if_radiative_eV": 0.75, "emission_width_at_300_K_eV": 0.3}}, "structure": {"cell": {"a": 7.44, "b": 6.756, "c": 13.426, "beta": 95.66}, "sites": [["Cs", "4e", 0.1384, 0.1104, 0.3568], ["Te", "4e", 0.3762, 0.5663, 0.6246], ["Se", "4e", 0.1151, 0.5975, 0.4678], ["Se", "4e", 0.3469, 0.0059, 0.7095], ["Se", "4e", 0.4528, 0.1982, 0.5798]], "relaxed_in": "r²SCAN+rVV10", "starting_structure": "a calculated one from the Materials Project"}, "ground_state": {"method": "r²SCAN+rVV10", "program": "our DFT code", "energy_above_hull_meV_per_atom": 0, "magnetic_order": "none"}, "notes_on_the_results": {"notes": ["Charges from +1 to −1 were calculated, in a supercell of 60 atoms whose images lie 10.1 Å apart. There, at one mean-value k-point, away from Γ, VASP relaxed twelve defect structures with PBEsol, and then, with r²SCAN+rVV10, the best at each charge that the defect held. A relaxation stops, often at its first step in the second functional, once it is predicted to gain under 4 meV more in the first or 8 meV in the second, and that gain is counted. One that runs out of steps may have up to 50 meV left. The size correction (after Kumagai and Oba) uses a static permittivity of 8 to 23 by axis. Of three sites it is on the one that is lowest at a charge of −1, by 0.12 and 0.41 eV in PBEsol. Its other charges were started only there, and on another site its levels may differ.", "Aligned by the mean electrostatic potential, HSE06's valence-band top lies 0.18 eV below r²SCAN+rVV10's, and its conduction-band bottom 0.24 eV above r²SCAN+rVV10's, whose gap is 0.89 eV with the supercell's settings. These values leave out spin–orbit coupling, which narrows the ground state's gap by 0.02 eV. Unless it is said below, a deep level stays put while those edges move, so its depth changes by that edge's shift.", "At a charge of −1, it has 2 Se at 2.63 to 3.02 Å and 1 Te at 2.82 Å, where Se had 1 Se at 2.37 Å and 1 Te at 2.63 Å, and lies 0.3 Å off the site. At a charge of 0, with one unpaired electron and 45% of the atoms' spin on one Sb, it has 1 Se at 2.58 Å and 1 Te at 2.82 Å, where Se had 1 Se at 2.37 Å and 1 Te at 2.63 Å, and lies 0.4 Å off the site. At a charge of +1, it has 2 Se at 2.55 to 2.81 Å and 1 Te at 2.80 Å, where Se had 1 Se at 2.37 Å and 1 Te at 2.63 Å, and lies 0.3 Å off the site, and one Se atom has moved 0.9 Å towards the defect's site.", "At a charge of 0 the defect can capture an electron from the conduction-band bottom, which frees 1.05 eV. The atoms then move, by 6.0 amu^½ Å in mass-weighted distance, and give 0.30 eV to phonons, so the emission peaks at 0.75 eV. Of that relaxation, 0.09 eV is the correction for the cell's size, mostly for the ions' polarisation beyond it. The motion and its forces are only those within the cell. By the forces that set off that motion, the phonons' mean energy is 13 meV, and so the Huang–Rhys factor is 22. That makes the band 0.15 eV wide at half its height in the cold, and 0.30 eV at 300 K. The two states' parabolas cross 0.47 eV up, which is the classical barrier to capture without light. Any error in HSE06's gap passes into these energies. Stiff modes rule the phonons' mean energy, so the Huang–Rhys factor is a lower bound. In our tests in GaN, this method's emission peaks were 0.15 to 0.9 eV too low.", "The level (+1/0) lies inside r²SCAN's own valence band, and would leave the gap if it moved with that edge to HSE06's. The level (+1/0) lies so near the valence-band top that the charge +1 may not be stable. The charge 0 is stable by only 0.10 eV, which is within this method's error, so it may not be stable at all. Only the nearest neighbours are listed, so longer bonds may be left out."]}, "run_times": {"this_property": ["Our DFT code, r²SCAN single point (20 atoms, 18 k-points): 13 s on 4 vCPUs (Intel Xeon 6975P-C).", "Our DFT code, r²SCAN single point (20 atoms, 60 k-points): 12 s on 16 vCPUs (AMD EPYC).", "Our DFT code, r²SCAN single point with band energies, 4 runs (20 atoms): from 16 s (18 k-points, bands at 10 k-points) to 97 s (18 k-points, bands at 26 k-points) on 4 vCPUs, summing to 4.0 min.", "Our DFT code, HSE06 single point with band energies (20 atoms, 24 k-points, bands at 3 k-points): 6.1 min on 32 vCPUs (Intel Xeon).", "Our DFT code, r²SCAN DFPT Γ-point phonons, permittivity and Born charges with their ground state (20 atoms, 36 k-points, further k-points of its own for the field's response): 4.0 min on 16 vCPUs (AMD EPYC).", "pydefect, finite-size charge corrections, 13 runs: 2 to 4 s each on 4 vCPUs (AMD EPYC), summing to 35 s.", "Its runs, timed or not, include those on the perfect crystal, and any on an element, but not those behind its hull of competing phases."]}}